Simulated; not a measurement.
{"material": "amorphous SiO₂/largely crystalline HfO₂ with an oxide layer of 75% Li and 25% Pr", "family": "dipole layers between amorphous silica and largely crystalline hafnia", "design": {"dopant": "Pr", "codopant": "Li", "share": 75}, "added_cations_1e14_per_cm2": {"Li": 5.44, "Pr": 1.81}, "method": "Learned potentials made this structure. NEP89 quenched the two films, and PET-MAD relaxed them, and then, with every mass set to 25 u, melted the middle of the stack at 5000 K, held it at 3200 K for 4.5 ps, cooled it to 1400 K in 9 ps and then to 100 K, and relaxed it. r²SCAN in our DFT code at 500 eV (PAW, Γ point, dipole correction) then relaxed it for up to 12 steps, towards 0.12 eV/Å. Atoms tagged 0 stayed where the potentials put them, and those tagged 2 moved as one body. The undoped stacks' and crystalline oxides' values were calculated beforehand in our DFT code, with the same PAW files. A threshold shift is the vacuum step of a blank, which is the same stack with a layer of HfO₂, less this stack's. The learned potential is poor for open 4f shells, so it melted La in place of Pr, and only the DFT relaxation tells the two apart. There Pr is trivalent, with its 4f electrons held in the core, so their levels are left out of the gap.", "check_against_measurements": "This method missed its check: for six elements, differences between mean shifts were 0.32 V off, where 0.25 was allowed and predicting no change gives 0.44. That supports a large change's direction, and not its size. The other quantities are unchecked. No measured shift was compared for Li. No measured shift was compared for Pr.", "limits": "There is no silicon channel, gate metal or fixed charge, and the layer was put at the interface by hand. The potentials have no explicit long-range electrostatics. PET-MAD's energies favour large dipoles more than r²SCAN's do, so it probably exaggerates differences between layers. The slab's free faces can set its gap. The melt's height is fixed by an assumed volume for each oxide, which the added thickness mostly repeats.", "note": "This is one small glass. Its step scatters from glass to glass by 0.6 to 1.2 V, depending on the layer, so only the mean of many is a prediction. A state's shares are as our DFT code divides it among the atoms, and another division would give other shares.", "caution": "Some of these results are doubtful; see the notes after them.", "zero_of_the_shifts": "The blank only adds HfO₂ to HfO₂, which should shift nothing, yet its vacuum step lies 0.26 ± 0.05 V from that of the stack with no layer, for an unknown cause. So the zero of these shifts is unsure by about that much, and those from the blank were mostly more negative than the measured ones.", "threshold_shift_of_all_cells_V": {"mean": -0.906, "standard_error": 0.068, "cells": 128, "mean_from_the_stack_with_no_layer": -0.641}, "r2SCAN": {"vacuum_step_hafnia_less_silica_eV": -1.183, "slab_gap_eV": 4.263, "highest_filled_state_shares": {"O": 0.94, "Si": 0.01, "Hf": 0.04, "Pr": 0.01, "Li": 0.01}, "lowest_empty_state_shares": {"O": 0.41, "Si": 0.0, "Hf": 0.55, "Pr": 0.05, "Li": 0.0}, "threshold_shift_V": -0.745, "largest_force_left_eV_per_angstrom": 0.095, "dopants": {"Li": {"effective_coordination_number": 3.03, "oxygen_bond_angstrom": 1.939, "share_of_its_oxygens_on_Si": 0.68, "share_of_its_oxygens_on_Hf": 0.68}, "Pr": {"effective_coordination_number": 5.24, "oxygen_bond_angstrom": 2.47, "share_of_its_oxygens_on_Si": 0.21, "share_of_its_oxygens_on_Hf": 0.86}}, "Si_O_Si_bridges": 40, "oxygens_on_one_Si": 16, "O_O_bonds": 0}, "structure_from_the_learned_potentials": {"cell_angstrom": [10.5, 10.5, 28.0], "elements": "O O O O Si O O Si Si Si O O Si O O O O Si Si O O O O O Si Si O Si O O O O O Si Si Si O Si Si Si Si O O O O O O Si O O O O O O O O O O Si Si Si O O Si O O Si O O O Si O O O O O Hf O O Hf O O O O Hf O O O O O O O Hf O Hf O Hf O O Hf O O Hf Hf Hf Hf O Hf Hf O O Hf O O Hf O O O O O O Hf Hf O Hf O O O O O Hf Hf Hf O O Hf O Hf O O Hf O O O Pr Li Li O Pr Li O Li O O Li O Li O", "tags": "10110100000110001001000101100101011111111000110110010101111011101001000121111222212212211111221112221112111221121212212121112112121222221221122211111111111111", "positions_angstrom": [[2.726, 6.756, 9.937], [8.428, 9.501, 7.484], [1.291, 2.503, 9.635], [0.313, 6.855, 13.149], [6.46, 1.243, 6.007], [6.954, 3.599, 11.511], [7.334, 5.438, 5.724], [0.918, 10.482, 6.522], [5.293, 10.36, 8.252], [8.407, 6.592, 6.183], [3.147, 2.494, 6.09], [8.518, 6.061, 12.088], [6.006, 8.942, 10.651], [2.041, 4.934, 6.061], [6.105, 4.55, 7.974], [6.341, 0.931, 7.6], [5.289, 10.219, 9.873], [0.314, 2.493, 8.334], [7.405, 8.448, 8.179], [1.561, 10.469, 10.199], [0.814, 1.424, 7.244], [8.409, 8.034, 5.352], [5.873, 8.886, 7.791], [4.791, 5.146, 10.277], [0.693, 5.272, 6.928], [2.858, 2.147, 13.526], [5.475, 1.76, 12.134], [3.574, 0.929, 6.136], [9.287, 2.164, 8.728], [5.333, 2.678, 9.613], [3.861, 0.274, 7.611], [3.725, 0.994, 14.28], [2.281, 0.068, 5.624], [0.544, 9.546, 9.309], [3.672, 7.924, 15.877], [10.169, 5.764, 12.166], [7.798, 7.381, 14.269], [1.158, 6.64, 9.687], [9.059, 1.162, 10.013], [7.642, 5.96, 13.497], [1.242, 1.428, 10.866], [7.872, 6.982, 7.675], [10.147, 10.115, 5.573], [5.003, 0.852, 5.338], [6.249, 9.208, 12.207], [0.461, 8.074, 9.912], [0.218, 3.897, 7.593], [6.315, 2.25, 10.857], [2.246, 1.738, 12.06], [9.927, 5.966, 6.157], [1.153, 6.205, 8.156], [5.087, 7.629, 10.529], [7.592, 0.254, 5.347], [3.826, 9.312, 16.83], [3.555, 4.084, 8.101], [7.528, 1.223, 10.456], [3.519, 6.451, 12.368], [6.118, 5.548, 13.14], [9.598, 3.831, 14.181], [6.264, 4.364, 6.342], [3.992, 6.494, 10.875], [9.587, 10.209, 9.56], [0.334, 5.665, 10.685], [4.898, 4.13, 9.015], [10.114, 1.45, 11.292], [6.743, 2.852, 5.893], [3.355, 4.049, 6.476], [10.253, 4.22, 12.742], [0.94, 9.397, 7.726], [4.732, 4.597, 5.787], [8.635, 9.6, 5.875], [7.373, 8.545, 9.809], [4.614, 9.672, 20.847], [0.816, 0.61, 18.84], [2.248, 0.734, 16.732], [0.787, 5.775, 17.765], [2.322, 2.407, 18.333], [7.383, 0.926, 22.607], [2.085, 9.67, 20.641], [0.843, 2.672, 22.229], [7.383, 7.928, 22.618], [9.305, 0.181, 16.621], [7.383, 4.421, 22.613], [4.94, 4.426, 22.655], [5.755, 3.403, 13.276], [4.94, 7.92, 22.658], [4.618, 2.674, 20.842], [8.61, 8.199, 18.98], [3.17, 4.35, 18.926], [0.42, 10.232, 14.471], [0.73, 2.904, 17.272], [10.464, 4.608, 15.296], [6.088, 2.673, 22.236], [9.862, 9.672, 20.85], [9.825, 4.519, 17.26], [6.18, 1.429, 17.488], [7.624, 1.249, 15.675], [4.941, 0.925, 22.658], [7.334, 6.181, 20.658], [6.087, 9.672, 22.239], [8.736, 4.385, 19.043], [3.748, 2.744, 16.903], [0.528, 1.216, 15.715], [0.838, 6.173, 22.232], [7.29, 2.802, 18.506], [9.717, 9.929, 18.457], [8.413, 2.881, 16.87], [3.5, 7.923, 21.127], [6.082, 6.174, 22.239], [8.591, 6.072, 16.92], [3.576, 0.803, 18.983], [8.747, 7.924, 21.14], [2.282, 7.91, 15.025], [7.333, 9.674, 20.654], [6.586, 9.034, 14.14], [4.617, 6.175, 20.839], [10.195, 4.426, 22.66], [8.018, 10.424, 14.15], [2.136, 7.926, 22.605], [4.932, 7.926, 14.839], [9.863, 6.176, 20.846], [2.506, 6.186, 18.456], [2.299, 9.74, 18.352], [1.589, 2.471, 14.487], [3.503, 4.424, 21.124], [3.764, 3.511, 13.472], [6.183, 2.414, 14.907], [2.09, 2.675, 20.641], [3.185, 8.01, 19.068], [2.136, 4.42, 22.598], [4.332, 0.969, 16.146], [3.505, 0.923, 21.124], [8.751, 4.425, 21.139], [10.196, 0.924, 22.658], [9.866, 2.676, 20.846], [0.842, 9.67, 22.231], [0.713, 8.776, 17.555], [8.753, 0.924, 21.136], [2.136, 0.921, 22.595], [8.386, 0.874, 19.068], [7.378, 6.232, 18.446], [2.087, 6.179, 20.645], [10.194, 7.921, 22.662], [7.338, 2.679, 20.652], [10.49, 8.117, 15.239], [4.656, 6.465, 13.712], [4.622, 4.304, 17.462], [8.11, 4.554, 14.211], [6.109, 9.626, 18.559], [1.823, 4.2, 15.174], [3.576, 6.522, 16.771], [6.873, 5.381, 11.022], [9.388, 2.234, 14.503], [6.098, 10.243, 15.76], [9.551, 0.621, 13.259], [6.044, 7.559, 18.031], [2.149, 7.318, 13.188], [6.254, 4.504, 18.269]]}, "structure_after_r2SCAN": {"cell_angstrom": [10.5, 10.5, 28.0], "elements": "O O O O Si O O Si Si Si O O Si O O O O Si Si O O O O O Si Si O Si O O O O O Si Si Si O Si Si Si Si O O O O O O Si O O O O O O O O O O Si Si Si O O Si O O Si O O O Si O O O O O Hf O O Hf O O O O Hf O O O O O O O Hf O Hf O Hf O O Hf O O Hf Hf Hf Hf O Hf Hf O O Hf O O Hf O O O O O O Hf Hf O Hf O O O O O Hf Hf Hf O O Hf O Hf O O Hf O O O Pr Li Li O Pr Li O Li O O Li O Li O", "tags": "10110100000110001001000101100101011111111000110110010101111011101001000121111222212212211111221112221112111221121212212121112112121222221221122211111111111111", "positions_angstrom": [[2.805, 6.875, 9.872], [8.428, 9.501, 7.484], [1.309, 2.527, 9.614], [0.403, 6.869, 13.173], [6.46, 1.243, 6.007], [6.999, 3.68, 11.441], [7.334, 5.438, 5.724], [0.918, 10.482, 6.522], [5.293, 10.36, 8.252], [8.407, 6.592, 6.183], [3.147, 2.494, 6.09], [8.625, 6.127, 12.054], [6.053, 8.963, 10.658], [2.041, 4.934, 6.061], [6.105, 4.55, 7.974], [6.341, 0.931, 7.6], [5.298, 10.212, 9.872], [0.314, 2.493, 8.334], [7.405, 8.448, 8.179], [1.587, 10.491, 10.168], [0.814, 1.424, 7.244], [8.409, 8.034, 5.352], [5.873, 8.886, 7.791], [4.775, 5.154, 10.259], [0.693, 5.272, 6.928], [2.918, 2.218, 13.451], [5.561, 1.83, 12.138], [3.574, 0.929, 6.136], [9.287, 2.164, 8.728], [5.345, 2.683, 9.609], [3.861, 0.274, 7.611], [3.816, 1.08, 14.195], [2.281, 0.068, 5.624], [0.558, 9.559, 9.308], [3.853, 8.066, 15.846], [10.274, 5.804, 12.154], [7.915, 7.492, 14.218], [1.234, 6.683, 9.67], [9.083, 1.168, 10.018], [7.755, 6.052, 13.469], [1.274, 1.45, 10.836], [7.872, 6.982, 7.675], [10.147, 10.115, 5.573], [5.003, 0.852, 5.338], [6.333, 9.26, 12.201], [0.492, 8.089, 9.914], [0.218, 3.897, 7.593], [6.369, 2.306, 10.837], [2.3, 1.762, 12.007], [9.927, 5.966, 6.157], [1.153, 6.205, 8.156], [5.188, 7.612, 10.566], [7.592, 0.254, 5.347], [3.963, 9.484, 16.748], [3.555, 4.084, 8.101], [7.555, 1.245, 10.455], [3.556, 6.461, 12.338], [6.227, 5.642, 13.118], [9.721, 3.909, 14.143], [6.264, 4.364, 6.342], [4.031, 6.522, 10.846], [9.601, 10.214, 9.562], [0.472, 5.696, 10.694], [4.898, 4.13, 9.015], [10.155, 1.462, 11.28], [6.743, 2.852, 5.893], [3.355, 4.049, 6.476], [10.329, 4.246, 12.68], [0.94, 9.397, 7.726], [4.732, 4.597, 5.787], [8.635, 9.6, 5.875], [7.41, 8.567, 9.803], [4.765, 9.93, 20.752], [0.96, 0.866, 18.702], [2.441, 0.952, 16.661], [1.014, 6.058, 17.48], [2.515, 2.64, 18.237], [7.534, 1.184, 22.512], [2.236, 9.928, 20.546], [0.994, 2.93, 22.134], [7.533, 8.186, 22.523], [9.353, 0.387, 16.598], [7.533, 4.679, 22.518], [5.09, 4.684, 22.56], [5.787, 3.51, 13.218], [5.09, 8.178, 22.563], [4.769, 2.932, 20.747], [8.806, 8.403, 18.912], [3.321, 4.59, 18.838], [0.493, 10.19, 14.546], [0.953, 3.179, 17.17], [10.608, 4.723, 15.214], [6.239, 2.931, 22.141], [10.012, 9.93, 20.755], [10.009, 4.719, 17.175], [6.315, 1.692, 17.451], [7.763, 1.431, 15.615], [5.092, 1.183, 22.563], [7.485, 6.439, 20.563], [6.237, 9.93, 22.144], [8.93, 4.65, 18.942], [3.873, 3.018, 16.755], [0.649, 1.211, 15.668], [0.988, 6.431, 22.137], [7.436, 3.083, 18.405], [9.854, 10.169, 18.409], [8.568, 3.129, 16.781], [3.65, 8.18, 21.032], [6.233, 6.431, 22.144], [8.882, 6.38, 16.807], [3.757, 1.032, 18.891], [8.898, 8.182, 21.045], [2.438, 7.924, 15.054], [7.483, 9.932, 20.559], [6.731, 9.168, 14.126], [4.768, 6.432, 20.744], [10.346, 4.684, 22.565], [8.082, 10.616, 14.079], [2.287, 8.184, 22.51], [5.07, 8.094, 14.767], [10.014, 6.434, 20.751], [2.67, 6.42, 18.368], [2.457, 9.971, 18.243], [1.657, 2.495, 14.432], [3.654, 4.682, 21.029], [3.813, 3.58, 13.359], [6.188, 2.526, 14.881], [2.24, 2.933, 20.546], [3.347, 8.249, 18.978], [2.287, 4.678, 22.503], [4.518, 1.223, 16.015], [3.655, 1.181, 21.029], [8.901, 4.683, 21.044], [10.347, 1.182, 22.563], [10.016, 2.934, 20.751], [0.992, 9.928, 22.136], [0.848, 9.021, 17.497], [8.904, 1.182, 21.041], [2.287, 1.178, 22.5], [8.539, 1.137, 18.992], [7.599, 6.545, 18.32], [2.237, 6.437, 20.55], [10.344, 8.179, 22.567], [7.489, 2.936, 20.557], [10.651, 7.926, 15.36], [4.783, 6.664, 13.597], [4.786, 4.643, 17.3], [8.243, 4.663, 14.205], [6.198, 9.942, 18.474], [1.926, 4.007, 15.528], [3.873, 6.688, 16.782], [7.008, 5.474, 10.967], [9.51, 2.317, 14.479], [6.256, 10.411, 15.783], [9.679, 0.627, 13.238], [6.297, 7.856, 17.85], [2.234, 7.308, 13.232], [6.455, 4.808, 18.127]]}, "notes_on_the_results": {"known_limit": "Where our DFT code holds a lanthanide's 4f shell in the core, it uses pslibrary's PAW files with an added f projector. That projector was set by agreement with VASP, so a repeat in VASP isn't wholly independent. "}, "run_times": ["melt and quench of 2 cells with the learned potential PET-MAD, 64 runs (158 atoms): 2,025 to 6,160 s each on 4 vCPUs (AMD EPYC, Intel Xeon).", "r²SCAN relaxation in our DFT code, 128 runs (158 atoms): 114 to 981 s each on 16 vCPUs (AMD EPYC, Intel Xeon).", "HSE06 single point in our DFT code, 4 runs (158 atoms): 711 to 928 s each on 16 vCPUs (Intel Xeon)."]}